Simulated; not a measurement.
{"formula": "Ni8GeAs2", "space_group": "C2/m", "property": "optical response and colour of a metal", "method": {"name": "r²SCAN", "program": "dft", "known_error": "In our tests on 21 metals, its reflectance near 633 nm missed the measured one by 4 percentage points in the median, but by 19 to 28 in copper, TiN and AuAl₂, and in an earlier test by 38 in VN."}, "notes": ["The spectrum is that of independent particles, without local fields or spin–orbit coupling. The free electrons' damping isn't calculated, but taken as 0.1 eV. The transitions between bands are smeared by 0.1 eV, and their lifetimes, which would smooth peaks and dips, are left out.", "A reflectance is a flat surface's at normal incidence, and the colour is that of its mirror reflection in daylight. They and ε are means over polarisations. The film is free-standing and has that mean ε, and the sunlight is AM1.5G. The sphere is far smaller than the wavelength, and a value for a range is a mean over photon energy.", "The lowest plasmon is taken as the first energy at which ε₁ rises through zero with an ε₂ under 2, or under 5 if that zero is sharp. The strongest peak of energy loss can lie far higher. Over 8 eV ε₁ often grazes zero, so the plasmon can be many eV wide, and another zero could have counted. Its energy hasn't been tested against measurement."], "structure": {"cell": {"a": 13.054, "b": 3.701, "c": 5.728, "beta": 112.93}, "sites": [["Ni", "4i", 0.0891, 0, 0.4553], ["Ni", "4i", 0.1724, 0, 0.9344], ["Ni", "4i", 0.3288, 0, 0.7464], ["Ni", "4i", 0.469, 0, 0.2347], ["Ge", "2a", 0, 0, 0], ["As", "4i", 0.3123, 0, 0.3265]], "relaxed_in": "r²SCAN", "starting_structure": "a calculated one from the Alexandria database"}, "values": {"unscreened_plasma_energy_of_free_electrons_eV": 3.67, "least_unscreened_plasma_energy_over_polarisations_eV": 3.04, "polarisation_of_plasmon_and_onset": "in the direction in which the crystal conducts best", "lowest_plasmon_eV": 18.81, "interband_onset_eV": null, "reflectance_percent": {"450 nm": 45, "550 nm": 54, "633 nm": 57, "650 nm": 58}, "permittivity_at_633_nm": {"ε1": -4.5, "ε2": 18}, "interband_ε2": {"0.5 eV": 65, "0.75 eV": 49, "1 eV": 36, "1.25 eV": 33, "1.5 eV": 26, "2 eV": 17, "3 eV": 10, "5 eV": 7.4}, "plasmonic_quality_−ε1/ε2_at_633_nm": 0.25, "colour_CIELAB": {"L*": 78, "a*": 0, "b*": 8, "C*": 8}, "sunlight_absorbed_by_an_opaque_piece_percent": 41, "daylight_through_a_10_nm_film_percent": 29, "width_of_hyperbolic_range_eV": 0.0, "absorption_of_a_small_sphere_in_water_um2_per_um3": {"400 to 700 nm": 20, "700 to 1350 nm": 4.9}, "mean_interband_ε2_from_800_to_2500_nm": 40}, "ground_state": {"method": "r²SCAN", "program": "dft", "energy_above_hull_meV_per_atom": 39, "magnetic_order": "none"}, "notes_on_the_results": {"notes": ["The free electrons' plasma energy is 3.67 eV (4.2 at 35° from c, 3.7 along b and 3.0 at 12° from a). The plasmon is given for light polarised in the direction in which the crystal conducts best. That polarisation's ε₁ first rises through zero at 2.86 eV, but with an ε₂ of 10 that is too damped to count as a plasmon. The lowest zero that is sharp, or has little loss, is the plasmon at 18.81 eV.", "For light polarised in the direction in which the crystal conducts best, the ε₂ of the transitions between bands is already over 1 at 0.3 eV, the lowest energy that is looked at, so no onset is given. A clear window, in which it stays under 1 just above the plasmon, is looked for only where the plasmon lies under 5 eV.", "The absorption of a small sphere of it in water has no strong, clear peak between 0.5 and 5 eV, but rises to 56 μm² per μm³ by 5 eV. The sphere's plasmon needs ε₁ near −3.5 and a small ε₂.", "From 6.90 eV to 8 eV, the highest that is looked at, ε₁ is negative for one polarisation and positive for another, and that is the widest of several such stretches. But to count as hyperbolic it has to be larger in size than ε₂ in both, and no such range is 0.05 eV wide. Within that stretch it comes nearest at 7.93 eV, where ε is −0.69 + 6.3i at 4° from a and 0.81 + 7.3i nearly perpendicular to the ab plane."]}, "run_times": {"this_property": ["r²SCAN single point with independent-particle optics (11 atoms, 480 k-points, 240-point k-mesh for the optics, 178 bands, k·p interpolation between the k-points): 57 s on 16 vCPUs (AMD EPYC)."]}}